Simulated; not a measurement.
{"formula": "EuTe", "space_group": "Fm-3m", "property": "sound speeds, the Debye temperature, and rough estimates of the thermal conductivity", "method": {"name": "Christoffel's equation for sound, starting from the crystal as relaxed in revPBE+D3", "program": "dft", "run_in": "revPBE+D3", "by_quantity": ["Debye temperature, longitudinal speed of sound, transverse speed of sound: revPBE+D3, from the elastic constants"], "in_general": "The elastic constants, from strained cells in the ground state's own method, give the speeds and the Debye temperature. Cahill's model gives the conductivity of a glass, and Slack's formula a rough one for the crystal, with no scattering calculated and the anharmonicity guessed from Poisson's ratio. In our test on 51 measured crystals, with r²SCAN's elastic constants, Slack's was typically off by a factor of 2.6, either way. The ground state's own program gives the stresses. Our own scripts fit the elastic constants to them, and apply the published formulas.", "caveats": ["The ground state's runs didn't search the filling of the open d or f shell, so a state of lower energy, perhaps with a gap, may have been missed."]}, "structure": {"cell": {"a": 6.401}, "sites": [["Eu", "4a", 0, 0, 0], ["Te", "4b", 0.5, 0.5, 0.5]], "relaxed_in": "revPBE+D3", "starting_structure": "a measured one from the Crystallography Open Database"}, "values": {"longitudinal_sound_speed_of_a_polycrystal_in_km/s": 3.21, "shear_sound_speed_of_a_polycrystal_in_km/s": 1.93, "Debye_mean_of_the_sound_speeds_in_km/s": 2.03, "highest_sound_speed_in_any_direction_in_km/s": 4.0, "lowest_sound_speed_in_any_direction_in_km/s": 1.45, "acoustic_impedance_of_a_polycrystal_in_MRayl": 22.7, "Debye_temperature_from_the_elastic_constants_in_K": 188, "least_lattice_thermal_conductivity_at_300_K_by_Cahill's_model_in_W/(m_K)": 0.37, "lattice_thermal_conductivity_at_300_K_by_Slack's_formula_in_W/(m_K)": null}, "notes_on_the_results": {"notes": ["Sound, from the elastic constants by the DFT code's revPBE+D3: in a polycrystal 3.21 km/s lengthwise and 1.93 in shear, from a bulk modulus of 37.7 GPa, a shear modulus of 26.4 GPa and a density of 7.08 g/cm³. Its acoustic impedance is 22.7 MRayl.", "The three waves' speeds in km/s are 4.00, 1.45 and 1.45 along a. Over all directions they range from 1.45 to 4.00.", "Debye temperature: 188 K, from a mean speed of 2.03 km/s, which is over the single crystal's directions and weights the slowest waves most.", "Cahill's model gives 0.37 W/(m K) at 300 K for the conductivity that its lattice would have as a glass, which is roughly the least that it could have.", "In revPBE+D3 it is a metal, whose electrons carry and scatter heat, so Slack's estimate is left out."]}, "run_times": {"this_calculation": ["revPBE+D3 relaxation in a fixed cell for the elastic constants, 2 runs (2 atoms, 18×18×18 k-mesh, spin-polarised, 1 step): 32 to 58 s each on 16 vCPUs (Intel Xeon).", "revPBE+D3 relaxation in a fixed cell for the elastic constants (2 atoms, 18×18×18 k-mesh, spin-polarised, 1 step): 18 s on 4 vCPUs (Intel Xeon).", "Together these used 25 vCPU-minutes."]}}